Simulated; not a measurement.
{"formula": "Zr4ZnC2S", "space_group": "P-6m2", "property": "Bader charges", "method": {"name": "r²SCAN, with Bader's analysis of the density", "program": "our DFT code", "known_error": "In our tests on over 100 crystals, our DFT code's and VASP's mean charges of an element differed by 0.01 e in the median, and by about 0.3 e at most, in perchlorates, where our DFT code's match a calculation with all the electrons."}, "notes": ["Sites are numbered by element in the order of the structure's list, and are given only where an element's atoms differ by 0.05 e or more.", "A Bader charge is not an oxidation state: in a salt it's usually smaller, and in an alloy it also counts how the atoms share the space.", "Our own script averages the atoms' charges, and gives any maximum of the density on a bond between two like atoms of a non-metal or metalloid to those atoms.", "Electrons between the atoms, as in an electride, count as an atom's unless the density has a maximum there."], "values": {"mean_charges_e": {"Zr": 1.72, "Zn": -1.04, "C": -2.21, "S": -1.4}, "charges_of_unlike_sites_e": {"Zr1": 1.81, "Zr2": 1.62}, "mean_basin_volumes_Å3": {"Zr": 13.6, "Zn": 25.2, "C": 14.9, "S": 21.0}}, "structure": {"cell": {"a": 3.376, "c": 13.239}, "sites": [["Zr", "2g", 0, 0, 0.3614], ["Zr", "2h", "1/3", "2/3", 0.1728], ["Zn", "1a", 0, 0, 0], ["C", "2i", "2/3", "1/3", 0.2667], ["S", "1d", "1/3", "2/3", 0.5]], "relaxed_in": "r²SCAN", "starting_structure": "a calculated one from the Open Quantum Materials Database"}, "ground_state": {"method": "r²SCAN", "program": "our DFT code", "energy_above_hull_meV_per_atom": 60, "magnetic_order": "none"}, "run_times": {"this_property": ["Our DFT code, r²SCAN single point with Bader charges (8 atoms, 900 k-points): 31 s on 4 vCPUs (Intel Xeon)."]}}